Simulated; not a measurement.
{"formula": "RbLiHfS3", "space_group": "Cmcm", "property": "point defect", "of": {"defect": "Li on Rb's site"}, "method": {"name": "DD-RSH-CAM supercell at one k-point, with the atoms held where r²SCAN left them after a search in PBEsol, and corrected for its size", "program": "VASP 6.6.1, with our DFT code for the band gap and the permittivities, and pydefect 0.10.1 for the correction"}, "notes": ["Charges from +2 to −2 were calculated, in a supercell of 60 atoms whose images lie 10.0 Å apart. There, at one mean-value k-point, away from Γ, VASP relaxed 18 defect structures with PBEsol, and then, with r²SCAN, the best at each charge that the defect held. A relaxation stops, often at its first step in the second functional, once it is predicted to gain under 4 meV more in the first or 8 meV in the second, and that gain is counted. One that runs out of steps may have up to 50 meV left. The size correction (after Kumagai and Oba) uses a static permittivity of 7 to 42 by axis.", "An electron that might trap itself beside it wasn't sought. This Li has no valence electron left to give once the defect's charge is 0, so at +2 the further holes are on the host's atoms. Only the nearest neighbours are listed, so longer bonds may be left out.", "The remaining notes are on the crystal's structure and ground state.", "The gap in r²SCAN is typically 20 to 30% too narrow, by our tests."], "caution": "Some of these results are doubtful; see the notes after them.", "structure": {"cell": {"a": 3.789, "b": 14.504, "c": 9.967}, "sites": [["Rb", "4c", 0, 0.2624, 0.25], ["Li", "4c", 0, 0.5432, 0.25], ["Hf", "4a", 0, 0, 0], ["S", "4c", 0, 0.9517, 0.25], ["S", "8f", 0, 0.3837, 0.5433]], "relaxed_in": "r²SCAN", "starting_structure": "a calculated one, made by putting other elements into a structure from the Materials Project or the Crystallography Open Database and relaxing it with the learned potential PET-OMat"}, "values": {"host_band_gap_eV": 3.13, "stable_charges": [2, 0], "further_charges_may_be_stable": true, "transition_levels": [{"charges": "+2/0", "above_valence_band_eV": 0.42, "below_conduction_band_eV": 2.7}]}, "ground_state": {"method": "r²SCAN", "program": "our DFT code", "energy_above_hull_meV_per_atom": 6, "magnetic_order": "none"}, "notes_on_the_results": {"notes": ["VASP then ran DD-RSH-CAM on three of the defect's structures and on the perfect cell, with the atoms held. Those are the states that were stable in r²SCAN or might become so, and the hybrid hasn't tested any other charge. The valence-band top is the perfect cell's highest level, moved by r²SCAN's step from its k-point to the true top, and the gap of 3.1 eV is DD-RSH-CAM's by our DFT code. These values leave out spin–orbit coupling, which narrows the ground state's gap by 0.02 eV. DD-RSH-CAM's share of exact exchange falls from 100% at short range to 19% at long range, which is the inverse of the crystal's electronic permittivity, and is half way between at 0.4 Å. Where a band edge is made of d levels whose shell isn't full, DD-RSH-CAM's gap can be far too wide: by 1 to 3 eV in the monoxides from MnO to NiO (Liu et al., 2020, J. Phys.: Condens. Matter 32, 015502). In our tests it is 0.7 eV too wide in TiO₂, whose shell is empty, and in LiCoO₂, whose cobalt has no moment, it is 6.5 eV where HSE06 gives 4.2.", "As the Fermi level rises through the gap, the defect's charge goes from +2 to 0. (+2/0) lies 0.42 eV above the valence-band top and 2.70 eV below the conduction-band bottom. It takes more than one electron at once, but there the charge +1 lies 0.09 eV higher, so near that a negative U isn't shown. No negative state was found to be stable in the gap.", "Counting from the valence-band top, the study from r²SCAN's energies, in HSE06's gap of 2.5 eV, has (+1/0) at 0.20 eV. That puts (+1/0) 2.31 eV below HSE06's conduction-band bottom. That study's energy at a charge of +1 isn't plain r²SCAN's, whose self-interaction tends to spread a carrier. The trapped hole's energy is taken from its orbital, as calculated in the same structure without that carrier.", "At a charge of 0, it has 4 S at 2.38 to 3.47 Å, 1 Li at 2.86 Å and 2 Rb at 3.94 Å, where Rb had 8 S at 3.33 to 3.51 Å, 2 Li at 3.70 Å and 2 Rb at 3.79 Å (of which 2 Li are now 4.93 Å away and 4 S are now 4.29 to 4.82 Å away), and lies 1.5 Å off the site. At a charge of +2, it has 3 S at 2.45 to 2.52 Å and 2 Li at 3.72 Å, where Rb had 8 S at 3.33 to 3.51 Å, 2 Li at 3.70 Å and 2 Rb at 3.79 Å (of which 2 Rb are now 4.10 Å away and 5 S are now 3.78 to 5.38 Å away), and lies 1.9 Å off the site, and 2 S atoms have moved 0.8 Å towards the defect's site, and two S have formed a bond of 2.15 Å.", "Another form of this crystal is 2 meV per atom lower, so this one may be unstable to a distortion that this supercell can't hold."], "on_the_method": {"known_error": "This sort of defect wasn't checked systematically, but donors' levels deeper than 0.1 eV were 0.4 eV from measured ones on average, and anion vacancies' 0.2 eV."}}, "run_times": {"this_property": ["Our DFT code, r²SCAN DFPT permittivity and Born charges with their ground state (12 atoms, 81 k-points, 375-point k-mesh for the density and further k-points of its own for the field's response): 89 s on 16 vCPUs (Intel Xeon).", "Our DFT code, RPA@r²SCAN dielectric matrix at one q-point with its ground state (12 atoms, 3 k-points, 1,142 empty bands, 150 eV screening cutoff): 27 s on 16 vCPUs (Intel Xeon).", "Our DFT code, DD-RSH-CAM single point (12 atoms, 48 k-points): 93 s on 16 vCPUs (Intel Xeon).", "Our DFT code, DD-RSH-CAM's screened stand-in single point with band energies (12 atoms, 48 k-points, bands at 3 k-points): 71 s on 16 vCPUs (AMD EPYC).", "Our DFT code, r²SCAN single point (12 atoms, 48 k-points): 9 s on 4 vCPUs (AMD EPYC).", "Our DFT code, HSE06 single point with band energies (12 atoms, 48 k-points, bands at 3 k-points): 77 s on 16 vCPUs (AMD EPYC).", "Our DFT code, r²SCAN single point with band energies (12 atoms, 80 k-points, bands at 4 k-points): 11 s on 4 vCPUs (AMD EPYC).", "Our DFT code, r²SCAN DFPT Γ-point phonons, permittivity and Born charges with their ground state (12 atoms, 81 k-points, 375-point k-mesh for the density and further k-points of its own for the field's response): 87 s on 16 vCPUs (AMD EPYC).", "pydefect, finite-size charge corrections, 30 runs: 2 to 5 s each on 4 vCPUs (Intel Xeon), summing to 87 s.", "Its runs, timed or not, include those on the perfect crystal, and the semilocal search for the defect's structures."]}}